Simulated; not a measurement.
{"formula": "LiBiSnCl6", "space_group": "P-31c", "property": "Mössbauer parameters", "of": {"nucleus": "119Sn"}, "method": {"name": "r²SCAN+rVV10", "program": "dft", "known_error": "In our tests its isomer shifts missed 27 measured ones by 0.12 mm/s on average, and its splittings were typically a quarter off, and too large for tin(II)."}, "notes": ["The parameters are for atoms at rest. Velocities are for the γ ray of 23.87 keV. The splitting has the sign of eQVzz, for the excited level's tabulated quadrupole moment Q of −132 mb (Stone, IAEA, INDC(NDS)-0833, 2021).", "The isomer shift is against CaSnO₃ or SnO₂, from the density at the nucleus by a straight line that is fitted to the measured shifts of 27 sites. How well it ranks similar crystals hasn't been tested.", "Spin–orbit coupling is left out, which can move the gradients at and beside Bi and Sn. In our tests it moved some heavy elements' by next to nothing, and Bi's in Bi₂Se₃ by over half.", "The remaining notes are on the crystal's structure and ground state.", "Without spin–orbit coupling, the gap in r²SCAN+rVV10 of a compound of Pb, Bi or Po can be far wider than the real one, as it is in PbTe and Bi₂Te₃.", "With spin–orbit coupling a gap in r²SCAN+rVV10 is usually too narrow, so it needn't be nearer the real one than the gap without."], "structure": {"cell": {"a": 6.694, "c": 12.317}, "sites": [["Li", "2c", "1/3", "2/3", 0.25], ["Bi", "2d", "2/3", "1/3", 0.25], ["Sn", "2b", 0, 0, 0], ["Cl", "12i", 0.0176, 0.3603, 0.1284]], "relaxed_in": "r²SCAN+rVV10", "starting_structure": "a calculated one from the Alexandria database"}, "values": {"sites": {"Sn": {"isomer_shift_mm_per_s": 4.37, "quadrupole_splitting_mm_per_s": -0.01, "Vzz_1e21_V_per_m2": 0.131, "asymmetry": 0, "Vzz_axis": "along c"}}}, "ground_state": {"method": "r²SCAN+rVV10", "program": "dft", "energy_above_hull_meV_per_atom": 27, "magnetic_order": "none"}, "notes_on_the_results": {"notes": ["By Löwdin's projections, Sn's valence shell holds 1.95 s and 1.26 p electrons, of which the p orbital along the axis of Vzz holds 0.42 electrons, and the two across it 0.42 each on average. These counts move charge from anions to cations, so they compare only between sites with like neighbours, and to about 0.03 electron. In our tests an imbalance of under 0.2 electron followed the gradient poorly. In a few test crystals an s electron was worth about +3.6 mm/s of shift, and a p electron −0.4."]}, "run_times": {"this_property": ["r²SCAN+rVV10 single point with electric field gradients (18 atoms, 108 k-points): 5 s on 16 vCPUs (AMD EPYC).", "r²SCAN+rVV10 single point (18 atoms, 108 k-points): 7 s on 16 vCPUs (AMD EPYC).", "Together these used 3.2 vCPU-minutes."]}}